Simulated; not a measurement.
{"formula": "Dy5Ni2In4", "space_group": "Pbam", "property": "Bader charges", "method": {"name": "r²SCAN, with Bader's analysis of the density", "program": "our DFT code", "known_error": "In our tests on ten compounds of lanthanides with 4f in the core, our DFT code's charge on the lanthanide was 0.03 to 0.08 e higher than VASP's, and no other element's differed by more."}, "notes": ["Sites are numbered by element in the order of the structure's list, and are given only where an element's atoms differ by 0.05 e or more.", "A Bader charge is not an oxidation state: in a salt it's usually smaller, and in an alloy it also counts how the atoms share the space.", "Our own script averages the atoms' charges, and gives any maximum of the density on a bond between two like atoms of a non-metal or metalloid to those atoms.", "Electrons between the atoms, as in an electride, count as an atom's unless the density has a maximum there.", "The remaining notes are on the crystal's structure and ground state.", "Dy is calculated as trivalent, with its 4f electrons held in the core, so their moment and levels are left out. Its PAW file is pslibrary's, regenerated with an added f projector that was set by agreement with VASP."], "values": {"mean_charges_e": {"Dy": 1.34, "Ni": -1.3, "In": -1.03}, "charges_of_unlike_sites_e": {"Dy1": 1.26, "Dy2": 1.3, "Dy3": 1.44, "In1": -0.94, "In2": -1.11}, "mean_basin_volumes_Å3": {"Dy": 18.5, "Ni": 20.6, "In": 29.9}}, "structure": {"cell": {"a": 7.918, "b": 17.843, "c": 3.585}, "sites": [["Dy", "2a", 0, 0, 0], ["Dy", "4g", 0.116, 0.4126, 0], ["Dy", "4g", 0.246, 0.2223, 0], ["Ni", "4h", 0.0243, 0.3046, 0.5], ["In", "4h", 0.0712, 0.8479, 0.5], ["In", "4h", 0.2073, 0.5705, 0.5]], "relaxed_in": "r²SCAN", "starting_structure": "a calculated one from the Materials Project"}, "ground_state": {"method": "r²SCAN", "program": "our DFT code", "energy_above_hull_meV_per_atom": 2, "magnetic_order_without_4f_moments": "none"}, "run_times": {"this_property": ["Our DFT code, r²SCAN single point with Bader charges (22 atoms, 180 k-points): 38 s on 16 vCPUs (AMD EPYC)."]}}